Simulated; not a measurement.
{"material": "amorphous Sb₂₆Ge₁₈Se₅₆", "nominal_atomic_percent": {"Ge": 18.0, "Sb": 26.0, "Se": 56.0}, "how_its_cells_were_made": "A learned potential (a NEP) cooled 6 melts of about 100 atoms (starting temperature 1200 K) at 0.7 K/ps, under 0.3 GPa, and another, PET-MAD, annealed them. VASP, in r²SCAN+rVV10 without spin, then relaxed each glass's atoms and volume at 0 K. The melts were cooled under a load, which was chosen to bring six trial glasses near their measured densities. So fast a quench leaves more disorder than a real glass has, and the composition may really crystallise or unmix.", "cell": "Number 2 of 6. One cell's values scatter about the glass's.", "atoms_in_the_cell": {"Ge": 18, "Sb": 26, "Se": 56}, "structure": {"method": "A learned potential's quench, last relaxed in r²SCAN+rVV10 by our DFT code.", "cubic_cell_side_angstrom": 14.413, "positions_angstrom": {"Ge": [[14.18, 4.78, 7.53], [8.87, 0.37, 10.62], [3.16, 12.91, 9.45], [5.13, 14.25, 2.83], [11.68, 14.17, 4.28], [13.11, 11.77, 13.5], [5.14, 2.78, 5.12], [0.22, 12.3, 4.28], [8.06, 2.2, 2.92], [7.26, 0.22, 14.15], [0.96, 11.3, 11.53], [9.48, 11.48, 5.13], [5.65, 11.62, 2.8], [2.19, 4.21, 0.65], [8.29, 6.84, 1.83], [3.0, 8.89, 9.93], [11.51, 6.0, 0.18], [2.61, 9.89, 3.87]], "Sb": [[9.07, 5.84, 5.59], [1.98, 2.04, 8.54], [11.47, 3.65, 3.23], [10.0, 8.88, 2.17], [10.81, 3.51, 6.07], [9.68, 11.45, 11.82], [7.21, 8.51, 13.32], [0.66, 5.65, 3.99], [3.72, 5.39, 11.31], [5.82, 8.3, 4.79], [6.21, 7.86, 7.67], [4.57, 10.63, 8.64], [3.51, 1.73, 12.85], [9.07, 8.39, 10.13], [5.01, 14.2, 6.59], [11.15, 13.48, 7.97], [7.14, 4.35, 12.16], [1.12, 12.72, 1.74], [13.76, 5.01, 12.41], [9.93, 4.24, 11.04], [5.09, 10.47, 12.89], [7.07, 5.05, 7.52], [12.4, 7.82, 7.71], [13.23, 10.0, 4.55], [1.06, 1.82, 0.09], [8.95, 13.04, 1.12]], "Se": [[13.76, 14.22, 5.41], [7.57, 10.83, 1.31], [8.5, 9.11, 7.72], [14.03, 3.33, 3.47], [2.89, 12.7, 11.84], [3.13, 6.71, 9.01], [7.67, 5.27, 3.5], [9.19, 5.59, 14.41], [6.11, 10.85, 5.08], [1.12, 6.09, 14.03], [11.2, 9.97, 10.28], [3.21, 1.41, 5.6], [6.84, 0.68, 11.8], [8.19, 2.28, 0.44], [2.4, 11.89, 5.2], [6.14, 7.36, 0.95], [0.86, 9.96, 9.6], [13.85, 6.34, 9.3], [4.0, 10.03, 1.97], [9.82, 6.04, 9.12], [0.06, 8.73, 6.51], [3.29, 8.71, 12.3], [12.22, 7.11, 12.63], [4.99, 4.98, 5.92], [12.49, 5.64, 6.02], [1.88, 3.17, 11.1], [5.53, 2.62, 2.8], [0.48, 10.2, 13.56], [13.29, 13.47, 0.7], [4.37, 3.9, 14.05], [6.24, 10.9, 10.55], [10.99, 10.76, 13.94], [1.89, 0.76, 2.29], [4.96, 14.24, 0.34], [8.67, 13.12, 8.92], [11.16, 12.08, 3.28], [12.41, 3.82, 14.34], [9.52, 2.26, 9.34], [9.62, 8.98, 4.69], [5.45, 3.73, 10.26], [10.53, 13.91, 12.09], [7.67, 14.07, 3.17], [1.15, 13.97, 8.62], [13.47, 12.7, 11.33], [10.05, 0.31, 5.93], [11.29, 1.18, 2.46], [6.82, 1.64, 6.36], [13.78, 2.58, 8.23], [2.9, 4.99, 2.79], [12.04, 7.08, 2.21], [1.75, 4.93, 6.32], [0.61, 9.26, 2.76], [3.25, 8.17, 5.35], [11.32, 11.18, 6.87], [6.4, 6.8, 11.46], [4.72, 0.3, 9.16]]}}, "density": {"method": "The volume that VASP's r²SCAN+rVV10 gave after the learned potential's quench.", "known_error": "It was about 4% under the measured density in 32 chalcogenide glasses and films.", "g_per_cm3": 4.93}, "thermal_conductivity": {"method": "Calculated by the harmonic theory of Allen and Feldman, in r²SCAN+rVV10 without spin, by our plane-wave PAW DFT code. That relaxed the cell's atoms again at its volume, to 0.003 eV/Å, and found its force constants by perturbation theory, at 300 eV and Γ. They were interpolated to 4×4×4 wavevectors, with the long-ranged forces of the Born charges. A mode's diffusivity sums its couplings to the others by the heat flux, and we gave that sum's delta function a Gaussian's standard deviation of 0.36 meV, which is four spacings of the lower half of the modes. The modes have Bose–Einstein statistics, and the structure is frozen at every temperature. Anharmonicity, the long free paths of sound waves, any electrons' heat and a film's interfaces are left out.", "known_error": "It usually reads low, and it failed its check on changes. For about 35 chalcogenide glasses and films at room temperature, it gave a median of about 0.75 of the measured value, and 0.6 to 1.15 for eight in ten. Most bulk selenides read about 0.7, as did Ge₂Sb₂Te₅, the best-measured film, while one laboratory's films and two Te-rich glasses mostly read high. It followed the changes among bulk Ge–Ga–Se glasses, but among like tellurides it did worse than assuming none. Other temperatures are unchecked, and many such glasses soften or crystallise below 600 K.", "at_300_k_w_per_m_k": 0.155, "along_x_y_and_z_at_300_k_w_per_m_k": [0.15, 0.165, 0.149], "by_temperature_w_per_m_k": {"100 K": 0.141, "150 K": 0.149, "200 K": 0.152, "250 K": 0.154, "300 K": 0.155, "400 K": 0.156, "500 K": 0.156, "600 K": 0.156}}, "dielectric_response": {"method": "Perturbation theory in r²SCAN+rVV10 by our DFT code, on one shifted k-point, with the ions' part from the harmonic modes at Γ. One soft mode can dominate that part in a cell.", "known_error": "These weren't checked against measurements, and defect levels in a quenched cell's gap can inflate them. In 99 chalcogenide cells the electronic constant was a median 6% above that of a method in VASP, and the static one 9%. In this cell, the program warned that the k-points may be too few for this response.", "electronic_dielectric_constant": 9.59, "static_dielectric_constant": 18.4, "mean_born_charges_e": {"Ge": 2.33, "Sb": 2.22, "Se": -1.78}}, "run_times": ["r²SCAN+rVV10 relaxation, perturbation theory with a field and Allen–Feldman sums in our DFT code (100 atoms): 1,202 s on 16 vCPUs (AMD EPYC)."]}